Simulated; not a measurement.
{"formula": "Li4Cr3V3W2O16", "space_group": "P1", "property": "Bader charges", "method": {"name": "r²SCAN+U (U = 1 eV on Cr, 1 eV on V and 3 eV on W), with Bader's analysis of the density", "program": "our DFT code", "known_error": "In our tests on over 100 crystals, our DFT code's and VASP's mean charges of an element differed by 0.01 e in the median, and by about 0.3 e at most, in perchlorates, where our DFT code's match a calculation with all the electrons."}, "notes": ["Sites are numbered by element in the order of the structure's list, and are given only where an element's atoms differ by 0.05 e or more.", "A Bader charge is not an oxidation state: in a salt it's usually smaller, and in an alloy it also counts how the atoms share the space.", "Our own script averages the atoms' charges, and gives any maximum of the density on a bond between two like atoms of a non-metal or metalloid to those atoms.", "The values leave out spin–orbit coupling.", "The remaining notes are on the crystal's structure and ground state.", "The gap in r²SCAN+U may be too narrow, but a U on Mo or W can also open a gap in a crystal that is really a metal.", "The magnetic orders were compared without spin–orbit coupling, which is strong on W, and can change which is lowest.", "r²SCAN+U can choose the wrong magnetic order, or give one to a crystal that really has none.", "With a U, an order of the d orbitals can distort a crystal far more than it really does."], "caution": "The crystal's structure or ground state is in some doubt; see the notes after the results.", "structure": {"cell": {"a": 5.843, "b": 5.867, "c": 9.58, "alpha": 90.19, "beta": 90.2, "gamma": 119.74}, "sites": [["Li", "1a", 0, 0, 0], ["Li", "1a", 0.0056, 0.0031, 0.5002], ["Li", "1a", 0.3334, 0.6705, 0.5913], ["Li", "1a", 0.6653, 0.3353, 0.0881], ["Cr", "1a", 0.1694, 0.8305, 0.2772], ["Cr", "1a", 0.3405, 0.1736, 0.7779], ["Cr", "1a", 0.8265, 0.6611, 0.7781], ["V", "1a", 0.1707, 0.3482, 0.2778], ["V", "1a", 0.6634, 0.8355, 0.2792], ["V", "1a", 0.8268, 0.1661, 0.7782], ["W", "1a", 0.3312, 0.6683, 0.0032], ["W", "1a", 0.6684, 0.3368, 0.5055], ["O", "1a", 0.0011, 0.9991, 0.6843], ["O", "1a", 0.0029, 0.0069, 0.1845], ["O", "1a", 0.0353, 0.5315, 0.1471], ["O", "1a", 0.1681, 0.3297, 0.8977], ["O", "1a", 0.1746, 0.8305, 0.8969], ["O", "1a", 0.3376, 0.6721, 0.3869], ["O", "1a", 0.3498, 0.1753, 0.4013], ["O", "1a", 0.4729, 0.5197, 0.1431], ["O", "1a", 0.4818, 0.9647, 0.1505], ["O", "1a", 0.5158, 0.4825, 0.6545], ["O", "1a", 0.5219, 0.0391, 0.6499], ["O", "1a", 0.6685, 0.8252, 0.8996], ["O", "1a", 0.6695, 0.3355, 0.8852], ["O", "1a", 0.8389, 0.6721, 0.3953], ["O", "1a", 0.8477, 0.1792, 0.4001], ["O", "1a", 0.9569, 0.4862, 0.6434]], "relaxed_in": "r²SCAN+U (U = 1 eV on Cr, 1 eV on V and 3 eV on W)", "starting_structure": "a calculated one from the Materials Project"}, "values": {"mean_charges_e": {"Li": 0.9, "Cr": 1.84, "V": 1.93, "W": 2.9, "O": -1.29}, "charges_of_unlike_sites_e": {"O1": -1.31, "O2": -1.32, "O3": -1.27, "O4": -1.3, "O5": -1.29, "O6": -1.3, "O7": -1.29, "O8": -1.3, "O9": -1.28, "O10": -1.26, "O11": -1.28, "O12": -1.3, "O13": -1.29, "O14": -1.31, "O15": -1.31, "O16": -1.28}, "mean_basin_volumes_Å3": {"Li": 3.0, "Cr": 7.7, "V": 7.9, "W": 9.9, "O": 12.9}}, "ground_state": {"method": "r²SCAN+U", "program": "our DFT code", "energy_above_hull_meV_per_atom": 25, "magnetic_order": "ferrimagnetic", "kind_of_order_is_decided_in_this_method": false}, "notes_on_the_results": {"notes": ["The remaining notes are on the crystal's structure and ground state.", "The crystal's relaxation began in space group Cm with 28 atoms in the primitive cell, and didn't keep that symmetry.", "The lowest calculated mixture of competing phases rests on the fitted energy of W, with which that metal's compounds are usually off by 0.1 eV for each of its atoms, and seldom by over 0.3. Alloys and other metal-rich compounds of W are left out in r²SCAN+U, and one of them might lower the mixture.", "The magnetic order is undecided, since the order that was lowest in rougher runs has no final run on this structure.", "The pattern of the opposed spins is in doubt, since the order that was lowest in rougher runs seems to lack a change of structure by which the ground state gained."]}, "run_times": {"this_property": ["Our DFT code, r²SCAN+U single point with Bader charges (28 atoms, 168 k-points, spin-polarised): 6.9 min on 16 vCPUs (Intel Xeon)."]}}